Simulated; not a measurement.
{"material": "amorphous Hf₀.₆Zr₀.₄O₂ on monolayer MoS₂", "family": "amorphous insulators on monolayer channels", "design": {"channel": "MoS2", "host": "Hf", "guest": "Zr", "share": 0.4, "nitrogen": 0}, "what": "one cell of amorphous Hf₀.₆Zr₀.₄O₂", "formula": "Hf20Zr13O66", "method": "Quenched from the melt with the learned potential PET-MAD, which also gave the vibrations, and relaxed with its cell in r²SCAN (our DFT code). The gap with vibrations is from one snapshot, so its difference from the gap at rest is noisy. A gap is at Γ. It passes over one filled level for every 20 anions, and up to as many empty ones that are spread over fewer than ten atoms. The optical permittivity is from r²SCAN in VASP.", "check_against_measurements": {"summary": "This method failed its check, against 20 barriers for holes by photoemission on MoS₂ and WS₂ of one or more layers. A change of insulator was 1.31 eV off (root mean square), where 0.5 was allowed and predicting no change gives 1.28. The values were 1.0 eV off, and the worst, one each of TiO₂ and ZnO, 2.5 eV. Three changes of channel on silica were 0.95 eV off, against 0.57. Six conduction edges by internal photoemission were from 0.4 eV too low to 1.4 eV too high. These figures are from before hydrogen was tethered to the anions in the melt. The channel's gap, which the barrier for electrons subtracts, is unchecked, as are the density, the permittivity and the bonds.", "properties": {}}, "caveats": ["By our own rule, a cell is partly crystallised if its cations' strongest Bragg peak is over half a perfect crystal's. Glassy ones have 0.15 to 0.4 of it, and some lie between.", "The hybrid's gaps of these glasses can miss those of real films by about 2 eV either way. Silica's is 9.9 eV against a measured 8.9 (Afanas'ev and Stesmans, 2000)."], "quench_ps": 13.8, "partly_crystallised": false, "density_g_cm3": 7.542, "optical_permittivity_zz": 4.29, "gap_ev": {"r2scan": 4.211, "hse06": 5.3, "dielectric_dependent_pbe0": 5.907, "dielectric_dependent_pbe0_with_vibrations": 5.686}, "cations": {"Hf": {"anions_around": 6.4, "median_bond_angstrom": 2.116}, "Zr": {"anions_around": 6.462, "median_bond_angstrom": 2.122}}, "largest_force_left_ev_angstrom": 0.04, "structure_from_learned_potential": {"lattice_angstrom": [[10.858, 0.0, 0.0], [0.0, 10.858, 0.0], [0.0, 0.0, 10.858]], "sites_fractional": [["O", 0.7539, 0.1477, 0.2942], ["O", 0.3136, 0.6807, 0.2036], ["O", 0.6067, 0.5074, 0.3438], ["Hf", 0.607, 0.2811, 0.3478], ["Hf", 0.4504, 0.8236, 0.1876], ["O", 0.5128, 0.3347, 0.9202], ["Zr", 0.6744, 0.4943, 0.5369], ["Hf", 0.8169, 0.182, 0.8571], ["O", 0.2259, 0.994, 0.5813], ["O", 0.6048, 0.9547, 0.1692], ["Zr", 0.3591, 0.2723, 0.0213], ["O", 0.8062, 0.6513, 0.1418], ["O", 0.9517, 0.0482, 0.4839], ["Hf", 0.6468, 0.9879, 0.3536], ["O", 0.2252, 0.7494, 0.9778], ["O", 0.2222, 0.1369, 0.3758], ["O", 0.6738, 0.4531, 0.725], ["Zr", 0.162, 0.8174, 0.6222], ["O", 0.1925, 0.369, 0.5534], ["O", 0.2292, 0.2355, 0.1551], ["Hf", 0.6004, 0.0173, 0.6626], ["Hf", 0.0794, 0.7898, 0.0848], ["O", 0.0044, 0.0801, 0.2326], ["O", 0.4582, 0.9684, 0.8128], ["O", 0.704, 0.0867, 0.5276], ["O", 0.035, 0.4526, 0.7284], ["O", 0.3541, 0.4004, 0.7181], ["O", 0.334, 0.3882, 0.3436], ["Hf", 0.5834, 0.0145, 0.9863], ["O", 0.8554, 0.5656, 0.3676], ["Zr", 0.159, 0.3123, 0.3336], ["O", 0.4298, 0.1156, 0.6078], ["Hf", 0.8526, 0.4879, 0.7828], ["O", 0.0199, 0.7051, 0.247], ["Hf", 0.1798, 0.3325, 0.7537], ["Hf", 0.8613, 0.201, 0.5227], ["Zr", 0.5026, 0.4824, 0.8034], ["O", 0.1607, 0.6296, 0.5451], ["O", 0.8909, 0.0209, 0.7952], ["Hf", 0.4397, 0.5217, 0.2505], ["O", 0.2007, 0.4053, 0.9213], ["O", 0.1078, 0.5124, 0.3438], ["Zr", 0.366, 0.445, 0.5306], ["Zr", 0.4735, 0.7377, 0.5212], ["Hf", 0.3557, 0.0212, 0.4479], ["Zr", 0.0574, 0.0217, 0.8865], ["O", 0.6514, 0.1055, 0.823], ["O", 0.3791, 0.6034, 0.4167], ["O", 0.6973, 0.8671, 0.6934], ["O", 0.357, 0.9691, 0.2532], ["O", 0.9584, 0.1552, 0.9872], ["O", 0.0172, 0.3398, 0.2047], ["O", 0.7493, 0.3369, 0.4556], ["O", 0.3537, 0.7671, 0.6751], ["O", 0.5378, 0.3447, 0.183], ["O", 0.1641, 0.9817, 0.0336], ["Zr", 0.6865, 0.6988, 0.0133], ["Hf", 0.9507, 0.5241, 0.2129], ["O", 0.9675, 0.8601, 0.9618], ["O", 0.1336, 0.8831, 0.2485], ["Zr", 0.6627, 0.3684, 0.0398], ["O", 0.7975, 0.3845, 0.1696], ["O", 0.4417, 0.1111, 0.0441], ["O", 0.3549, 0.4591, 0.0978], ["O", 0.7189, 0.1768, 0.0362], ["O", 0.3061, 0.2085, 0.8571], ["O", 0.1175, 0.1539, 0.7553], ["O", 0.0652, 0.59, 0.0592], ["O", 0.9962, 0.3172, 0.4533], ["O", 0.5228, 0.3526, 0.5045], ["O", 0.566, 0.6588, 0.1655], ["O", 0.7164, 0.8696, 0.946], ["O", 0.8568, 0.2621, 0.695], ["O", 0.5541, 0.8029, 0.3391], ["O", 0.7957, 0.862, 0.3363], ["O", 0.4864, 0.83, 0.0034], ["O", 0.0637, 0.8175, 0.4622], ["Hf", 0.8853, 0.2086, 0.1596], ["Hf", 0.2015, 0.0557, 0.1963], ["O", 0.2113, 0.9166, 0.8034], ["O", 0.6615, 0.6792, 0.4994], ["O", 0.4956, 0.5669, 0.6212], ["O", 0.8558, 0.5319, 0.6014], ["Hf", 0.9694, 0.93, 0.3544], ["O", 0.5119, 0.1232, 0.3635], ["Hf", 0.2404, 0.5605, 0.0024], ["Hf", 0.8444, 0.8355, 0.7981], ["Zr", 0.0255, 0.4924, 0.5292], ["Hf", 0.7107, 0.6758, 0.3147], ["O", 0.5211, 0.9255, 0.5145], ["O", 0.311, 0.8251, 0.4408], ["O", 0.8168, 0.6535, 0.8606], ["O", 0.386, 0.6122, 0.879], ["Hf", 0.181, 0.702, 0.359], ["O", 0.6216, 0.5365, 0.9544], ["O", 0.005, 0.801, 0.7124], ["Zr", 0.3613, 0.803, 0.8587], ["Zr", 0.3086, 0.0695, 0.7367], ["O", 0.8175, 0.3653, 0.9171]]}, "structure_after_r2scan": {"lattice_angstrom": [[10.722, -0.066, 0.183], [-0.066, 10.715, 0.05], [0.183, 0.05, 11.141]], "sites_fractional": [["O", 0.7474, 0.1495, 0.2824], ["O", 0.3131, 0.6784, 0.2091], ["O", 0.6036, 0.5016, 0.342], ["Hf", 0.6104, 0.2862, 0.3459], ["Hf", 0.4524, 0.8224, 0.1837], ["O", 0.5113, 0.333, 0.9217], ["Zr", 0.685, 0.4967, 0.5278], ["Hf", 0.8169, 0.1829, 0.8539], ["O", 0.2216, 0.9982, 0.5848], ["O", 0.6052, 0.954, 0.1635], ["Zr", 0.3541, 0.2724, 0.0194], ["O", 0.8091, 0.6586, 0.1382], ["O", 0.9488, 0.0469, 0.4796], ["Hf", 0.6429, 0.9895, 0.3466], ["O", 0.2273, 0.7529, 0.9866], ["O", 0.219, 0.1295, 0.3714], ["O", 0.6741, 0.4606, 0.7168], ["Zr", 0.1619, 0.8169, 0.6199], ["O", 0.1974, 0.3678, 0.5727], ["O", 0.2271, 0.2373, 0.159], ["Hf", 0.6005, 0.019, 0.6581], ["Hf", 0.075, 0.7918, 0.0887], ["O", 0.0041, 0.078, 0.2294], ["O", 0.4556, 0.9705, 0.8084], ["O", 0.7026, 0.0903, 0.5211], ["O", 0.0362, 0.4544, 0.7376], ["O", 0.3632, 0.3886, 0.722], ["O", 0.3366, 0.3818, 0.3521], ["Hf", 0.5811, 0.0179, 0.9846], ["O", 0.8382, 0.5635, 0.3618], ["Zr", 0.1591, 0.3076, 0.3301], ["O", 0.4303, 0.1169, 0.6058], ["Hf", 0.8503, 0.4934, 0.7769], ["O", 0.0155, 0.7069, 0.2533], ["Hf", 0.181, 0.3344, 0.7639], ["Hf", 0.8629, 0.2014, 0.5246], ["Zr", 0.5038, 0.4824, 0.8018], ["O", 0.165, 0.6294, 0.5453], ["O", 0.8998, 0.0228, 0.799], ["Hf", 0.4377, 0.5178, 0.2532], ["O", 0.2077, 0.4073, 0.9274], ["O", 0.1066, 0.5124, 0.3498], ["Zr", 0.3735, 0.44, 0.5355], ["Zr", 0.4698, 0.7365, 0.5198], ["Hf", 0.354, 0.0219, 0.4501], ["Zr", 0.0603, 0.0252, 0.8963], ["O", 0.6518, 0.1055, 0.8172], ["O", 0.3815, 0.6006, 0.4177], ["O", 0.7006, 0.8698, 0.6908], ["O", 0.3636, 0.9647, 0.2607], ["O", 0.9573, 0.1621, 0.9864], ["O", 0.0142, 0.3391, 0.2134], ["O", 0.7588, 0.3358, 0.4458], ["O", 0.3518, 0.7703, 0.6764], ["O", 0.5396, 0.3458, 0.1827], ["O", 0.1608, 0.9805, 0.0403], ["Zr", 0.6893, 0.7008, 0.0118], ["Hf", 0.9465, 0.5238, 0.218], ["O", 0.97, 0.8587, 0.9606], ["O", 0.1384, 0.882, 0.2497], ["Zr", 0.6615, 0.3687, 0.0374], ["O", 0.8016, 0.3875, 0.1563], ["O", 0.426, 0.1019, 0.0488], ["O", 0.3525, 0.4576, 0.1043], ["O", 0.7115, 0.1748, 0.0286], ["O", 0.2955, 0.1977, 0.868], ["O", 0.1156, 0.1579, 0.7545], ["O", 0.0665, 0.5899, 0.0695], ["O", 0.0082, 0.3112, 0.4579], ["O", 0.532, 0.3501, 0.5081], ["O", 0.5667, 0.6583, 0.1651], ["O", 0.7149, 0.8747, 0.9421], ["O", 0.8537, 0.2617, 0.6916], ["O", 0.5491, 0.804, 0.3354], ["O", 0.7934, 0.8651, 0.3317], ["O", 0.4831, 0.8305, 0.0014], ["O", 0.0617, 0.8168, 0.4637], ["Hf", 0.8887, 0.2072, 0.1571], ["Hf", 0.2164, 0.052, 0.1942], ["O", 0.2065, 0.9171, 0.8055], ["O", 0.6593, 0.6808, 0.4908], ["O", 0.4925, 0.5679, 0.6214], ["O", 0.8658, 0.5286, 0.5958], ["Hf", 0.9709, 0.928, 0.3542], ["O", 0.5093, 0.1265, 0.3645], ["Hf", 0.2439, 0.5627, 0.0106], ["Hf", 0.8445, 0.84, 0.7945], ["Zr", 0.0419, 0.4837, 0.5398], ["Hf", 0.7069, 0.6813, 0.3074], ["O", 0.5225, 0.9252, 0.513], ["O", 0.3068, 0.8259, 0.4482], ["O", 0.8155, 0.6572, 0.8591], ["O", 0.3845, 0.6125, 0.877], ["Hf", 0.1787, 0.7023, 0.3605], ["O", 0.6197, 0.5383, 0.9531], ["O", 0.0023, 0.7909, 0.7094], ["Zr", 0.3588, 0.8059, 0.8571], ["Zr", 0.3054, 0.072, 0.734], ["O", 0.8127, 0.3679, 0.907]]}, "run_times": ["r²SCAN and HSE06 on the channel in our DFT code, 2 runs (3 to 12 atoms): 8 to 30 s each on 16 vCPUs (AMD EPYC, Intel Xeon).", "melt, quench and vibrations of the glass with PET-MAD, 6 runs (99 atoms): 1,323 to 3,395 s each on 4 vCPUs (AMD EPYC, Intel Xeon).", "r²SCAN relaxation of the glass in our DFT code, 6 runs (99 atoms): 97 to 280 s each on 16 vCPUs (AMD EPYC, Intel Xeon).", "levels of the glass in our DFT code, once with HSE06 and twice with dielectric-dependent PBE0, 6 runs (99 atoms): 339 to 911 s each on 16 vCPUs (AMD EPYC, Intel Xeon).", "melt and quench of the film with PET-MAD, 16 runs (117 atoms): 685 to 2,008 s each on 4 vCPUs (AMD EPYC, Intel Xeon).", "relaxation of the sheet on the film with PET-MAD and D3, 16 runs (153 atoms): 316 to 652 s each on 4 vCPUs (AMD EPYC, Intel Xeon).", "r²SCAN+rVV10 relaxation of the stack in our DFT code, 16 runs (153 atoms): 73 to 204 s each on 16 vCPUs (AMD EPYC, Intel Xeon)."]}